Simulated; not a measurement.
{"material": "amorphous Sc₀.₇Tb₀.₃O₁.₅ on SiGe", "family": "amorphous insulators on silicon, germanium and other cubic channels", "design": {"channel": "SiGe", "host": "Sc", "guest": "Tb", "share": 0.3, "nitrogen": 0}, "what": "one cell of amorphous Sc₀.₇Tb₀.₃O₁.₅", "formula": "Sc28Tb12O60", "method": "Quenched from the melt with the learned potential PET-MAD, which also gave the vibrations, and relaxed with its cell in r²SCAN (our DFT code). The gap with vibrations is from one snapshot, so its difference from the gap at rest is noisy. A gap is at Γ. It passes over one filled level for every 20 anions, and up to as many empty ones that are spread over fewer than ten atoms. The number of empty levels that are passed over is 1 in r²SCAN, 1 in HSE06, and in dielectric-dependent PBE0 1 at rest and 0 in the snapshot. So those four gaps may not all end on the same level. With no empty level passed over in each, and the same filled ones, the gaps would be 4.45, 5.70, 6.42 and 6.18 eV. Our DFT code is version 0.2.0, and VASP is version 6.6.1, in our patched build r10. PET-MAD gives forces in two ways, as the gradient of its energy and by a quicker direct prediction, which needn't agree with it. This cell was quenched with the gradient, and the glasses in the method's own check against measurements with the direct forces. The optical permittivity is from r²SCAN in VASP.", "check_against_measurements": {"summary": "This method failed its check, against internal photoemission from one group on 12 channels and photoemission from seven groups on silicon. Between channels, a change in the insulator's conduction edge over the channel's valence edge was 0.68 eV off (root mean square), where 0.5 was allowed and predicting no change gives 0.70. A change of insulator was 0.69 eV off for electrons, against 0.64, and 0.87 for holes, against 0.92. Without silica, both were about twice as far off as predicting no change. Against internal photoemission, the conduction edges of insulators other than silica lay 0.5 eV too low on silicon, on average, and 0.5 eV too high on germanium. Barriers for holes were 0.7 eV too high on average, and Al₂O₃'s and HfO₂'s on silicon 0.9 to 2.3 eV too high. Nine of the alloy channels weren't compared, SiGe among them. The channel's gap, which the barrier for electrons subtracts, is unchecked, as are the density, the permittivity and the bonds.", "properties": {}}, "known_limit": "Where our DFT code holds a lanthanide's 4f shell in the core, it uses pslibrary's PAW files with an added f projector. That projector was set by agreement with VASP, so a repeat in VASP isn't wholly independent.", "caveats": ["The learned potential treated Tb as Y. DFT has Tb with its 4f shell in the core, so the edges leave out any 4f levels.", "By our own rule, a cell is partly crystallised if its cations' strongest Bragg peak is over half a perfect crystal's. Glassy ones have 0.15 to 0.4 of it, and some lie between.", "The hybrid's gaps of these glasses can miss those of real films by about 2 eV either way. Silica's is 9.9 eV against a measured 8.9 (Afanas'ev and Stesmans, 2000)."], "quench_ps": 13.8, "partly_crystallised": false, "density_g_cm3": 5.172, "optical_permittivity_zz": 4.082, "gap_ev": {"r2scan": 4.637, "hse06": 5.749, "dielectric_dependent_pbe0": 6.45, "dielectric_dependent_pbe0_with_vibrations": 6.177}, "cations": {"Sc": {"anions_around": 5.643, "median_bond_angstrom": 2.09}, "Tb": {"anions_around": 6.583, "median_bond_angstrom": 2.303}}, "largest_force_left_ev_angstrom": 0.07, "structure_from_learned_potential": {"lattice_angstrom": [[10.99, 0.0, 0.0], [0.0, 10.99, 0.0], [0.0, 0.0, 10.99]], "sites_fractional": [["Tb", 0.329, 0.606, 0.9142], ["Tb", 0.4802, 0.3914, 0.3793], ["O", 0.1745, 0.7589, 0.8956], ["Sc", 0.0078, 0.2622, 0.5909], ["Sc", 0.5355, 0.8699, 0.0596], ["O", 0.7631, 0.7574, 0.7388], ["Tb", 0.5535, 0.0896, 0.8233], ["Sc", 0.8164, 0.9811, 0.9902], ["O", 0.8637, 0.3116, 0.2577], ["O", 0.4366, 0.7103, 0.062], ["Sc", 0.363, 0.2934, 0.88], ["O", 0.1501, 0.8484, 0.4305], ["Tb", 0.3021, 0.9156, 0.3126], ["Sc", 0.988, 0.4403, 0.3118], ["O", 0.2018, 0.9851, 0.9779], ["O", 0.1704, 0.9586, 0.7229], ["O", 0.9916, 0.6146, 0.4101], ["Tb", 0.2573, 0.4044, 0.144], ["O", 0.6685, 0.0179, 0.1014], ["O", 0.5889, 0.5762, 0.8006], ["Sc", 0.2909, 0.1001, 0.0864], ["Sc", 0.6068, 0.4046, 0.6512], ["Tb", 0.9989, 0.1691, 0.1966], ["O", 0.1695, 0.5042, 0.9777], ["O", 0.618, 0.5377, 0.308], ["O", 0.8612, 0.5549, 0.2065], ["O", 0.3607, 0.5199, 0.2716], ["O", 0.2975, 0.4441, 0.7927], ["Sc", 0.7871, 0.5734, 0.7408], ["O", 0.9108, 0.9274, 0.6324], ["Sc", 0.294, 0.8806, 0.8328], ["O", 0.947, 0.698, 0.9814], ["Sc", 0.0866, 0.095, 0.8787], ["O", 0.6868, 0.5498, 0.0409], ["Sc", 0.4127, 0.6853, 0.562], ["Sc", 0.7571, 0.2114, 0.393], ["Sc", 0.7276, 0.8543, 0.5914], ["Tb", 0.7449, 0.932, 0.2719], ["O", 0.6861, 0.3029, 0.0341], ["Sc", 0.5996, 0.4371, 0.9268], ["O", 0.4224, 0.987, 0.1622], ["O", 0.5619, 0.7793, 0.6016], ["Tb", 0.1819, 0.6636, 0.3392], ["Sc", 0.0395, 0.5427, 0.5704], ["Sc", 0.2554, 0.0931, 0.6292], ["Sc", 0.0764, 0.838, 0.0479], ["O", 0.3229, 0.3037, 0.4946], ["O", 0.4639, 0.5045, 0.5636], ["O", 0.3542, 0.0586, 0.4475], ["O", 0.9582, 0.4001, 0.9515], ["O", 0.9649, 0.6126, 0.7143], ["O", 0.6406, 0.7723, 0.2014], ["O", 0.3946, 0.742, 0.3767], ["O", 0.965, 0.2043, 0.7715], ["O", 0.5991, 0.2719, 0.5221], ["O", 0.4247, 0.0728, 0.6784], ["O", 0.8521, 0.1748, 0.5486], ["Sc", 0.526, 0.0969, 0.5224], ["Sc", 0.7249, 0.4249, 0.1777], ["O", 0.6903, 0.8201, 0.957], ["O", 0.633, 0.0702, 0.3693], ["Sc", 0.8335, 0.0808, 0.699], ["O", 0.7481, 0.1052, 0.8601], ["O", 0.4225, 0.4287, 0.0006], ["O", 0.1134, 0.1347, 0.5066], ["O", 0.478, 0.9081, 0.8823], ["Tb", 0.7828, 0.6214, 0.3977], ["Tb", 0.0031, 0.9657, 0.4599], ["O", 0.2228, 0.5885, 0.537], ["O", 0.177, 0.0688, 0.2378], ["O", 0.7458, 0.3949, 0.794], ["O", 0.9698, 0.9452, 0.8912], ["O", 0.4399, 0.156, 0.9804], ["O", 0.2156, 0.205, 0.7737], ["O", 0.8005, 0.8164, 0.4287], ["O", 0.1064, 0.4002, 0.6667], ["O", 0.1784, 0.7945, 0.184], ["O", 0.6629, 0.0208, 0.6418], ["Sc", 0.5754, 0.7578, 0.7942], ["Sc", 0.1164, 0.3734, 0.8513], ["O", 0.8872, 0.8778, 0.1298], ["O", 0.1206, 0.3087, 0.2794], ["O", 0.9564, 0.3968, 0.4851], ["O", 0.6281, 0.3003, 0.2792], ["Sc", 0.7757, 0.7077, 0.0731], ["O", 0.3774, 0.7263, 0.7493], ["Sc", 0.0061, 0.5444, 0.0504], ["Sc", 0.8331, 0.2715, 0.9143], ["Tb", 0.5532, 0.1683, 0.1543], ["Sc", 0.2901, 0.4344, 0.6135], ["O", 0.9368, 0.14, 0.0155], ["O", 0.5212, 0.3024, 0.7879], ["O", 0.1082, 0.5318, 0.2039], ["O", 0.1958, 0.2483, 0.0028], ["Sc", 0.4881, 0.6521, 0.2327], ["O", 0.3714, 0.2487, 0.2326], ["O", 0.7361, 0.5322, 0.5743], ["Tb", 0.0021, 0.7978, 0.7716], ["Sc", 0.2452, 0.1979, 0.3665], ["O", 0.8876, 0.0681, 0.3258]]}, "structure_after_r2scan": {"lattice_angstrom": [[10.769, -0.135, 0.156], [-0.135, 11.148, 0.232], [0.156, 0.232, 11.043]], "sites_fractional": [["Tb", 0.336, 0.6157, 0.9069], ["Tb", 0.4809, 0.3779, 0.3814], ["O", 0.185, 0.776, 0.8944], ["Sc", 0.0015, 0.2608, 0.5906], ["Sc", 0.5281, 0.8666, 0.0616], ["O", 0.7688, 0.7621, 0.7355], ["Tb", 0.5422, 0.0921, 0.8241], ["Sc", 0.8109, 0.9882, 0.9884], ["O", 0.8699, 0.3124, 0.2523], ["O", 0.4378, 0.703, 0.0708], ["Sc", 0.36, 0.3003, 0.8863], ["O", 0.1557, 0.8386, 0.4387], ["Tb", 0.3112, 0.916, 0.3261], ["Sc", 0.9906, 0.4393, 0.3124], ["O", 0.1655, 0.9993, 0.9987], ["O", 0.1603, 0.9784, 0.7309], ["O", 0.9945, 0.609, 0.4066], ["Tb", 0.2614, 0.4102, 0.1447], ["O", 0.6615, 0.0138, 0.1042], ["O", 0.5812, 0.5955, 0.8143], ["Sc", 0.2802, 0.0978, 0.0917], ["Sc", 0.6115, 0.392, 0.6441], ["Tb", 0.005, 0.1786, 0.1819], ["O", 0.1685, 0.5125, 0.9731], ["O", 0.6213, 0.5237, 0.3068], ["O", 0.8646, 0.5539, 0.2053], ["O", 0.3611, 0.514, 0.2818], ["O", 0.2977, 0.4515, 0.7936], ["Sc", 0.7812, 0.5809, 0.7339], ["O", 0.9167, 0.9253, 0.6202], ["Sc", 0.3061, 0.8866, 0.7983], ["O", 0.9516, 0.7037, 0.978], ["Sc", 0.0784, 0.0945, 0.8686], ["O", 0.6926, 0.5504, 0.0417], ["Sc", 0.4233, 0.6745, 0.557], ["Sc", 0.765, 0.2001, 0.3928], ["Sc", 0.7395, 0.8566, 0.5801], ["Tb", 0.7497, 0.9296, 0.2688], ["O", 0.6807, 0.3063, 0.0348], ["Sc", 0.6018, 0.4477, 0.9296], ["O", 0.4161, 0.9867, 0.1591], ["O", 0.5768, 0.7679, 0.5859], ["Tb", 0.1901, 0.6596, 0.3377], ["Sc", 0.0373, 0.5408, 0.5715], ["Sc", 0.2564, 0.1138, 0.6304], ["Sc", 0.0845, 0.8371, 0.0555], ["O", 0.3144, 0.2899, 0.5105], ["O", 0.4696, 0.4923, 0.5632], ["O", 0.3596, 0.0618, 0.452], ["O", 0.9534, 0.3999, 0.9579], ["O", 0.965, 0.6175, 0.7117], ["O", 0.6491, 0.7637, 0.206], ["O", 0.4029, 0.7373, 0.3751], ["O", 0.9579, 0.2091, 0.7704], ["O", 0.5987, 0.2577, 0.5264], ["O", 0.4112, 0.0396, 0.6857], ["O", 0.8468, 0.1667, 0.5537], ["Sc", 0.5311, 0.0814, 0.5303], ["Sc", 0.7282, 0.4215, 0.1788], ["O", 0.6881, 0.8257, 0.9559], ["O", 0.6422, 0.0509, 0.3874], ["Sc", 0.837, 0.0653, 0.7099], ["O", 0.7364, 0.1136, 0.8604], ["O", 0.4228, 0.433, 0.999], ["O", 0.11, 0.1342, 0.5116], ["O", 0.4707, 0.9038, 0.8881], ["Tb", 0.7857, 0.6247, 0.3899], ["Tb", 0.0116, 0.9653, 0.4476], ["O", 0.2268, 0.5806, 0.5362], ["O", 0.1724, 0.0683, 0.2557], ["O", 0.7385, 0.4049, 0.7941], ["O", 0.9369, 0.9648, 0.8543], ["O", 0.4313, 0.1581, 0.9821], ["O", 0.2198, 0.2142, 0.7801], ["O", 0.8197, 0.817, 0.4202], ["O", 0.1001, 0.3989, 0.6705], ["O", 0.185, 0.8018, 0.1914], ["O", 0.6595, 0.0026, 0.6587], ["Sc", 0.5834, 0.7722, 0.7888], ["Sc", 0.114, 0.3808, 0.8555], ["O", 0.892, 0.8808, 0.1204], ["O", 0.1239, 0.3115, 0.2832], ["O", 0.9523, 0.3949, 0.4859], ["O", 0.6318, 0.2867, 0.2826], ["Sc", 0.7761, 0.7118, 0.0681], ["O", 0.3803, 0.7358, 0.7323], ["Sc", 0.0032, 0.5461, 0.049], ["Sc", 0.8269, 0.2727, 0.9089], ["Tb", 0.5515, 0.1694, 0.149], ["Sc", 0.2885, 0.428, 0.6176], ["O", 0.9273, 0.1405, 0.0088], ["O", 0.514, 0.297, 0.7812], ["O", 0.1122, 0.5362, 0.1988], ["O", 0.1927, 0.2566, 0.0159], ["Sc", 0.4936, 0.6437, 0.2367], ["O", 0.3739, 0.2514, 0.2374], ["O", 0.7387, 0.5337, 0.5713], ["Tb", 0.0006, 0.8027, 0.7728], ["Sc", 0.2411, 0.1968, 0.3696], ["O", 0.89, 0.073, 0.3166]]}, "run_times": ["r²SCAN and HSE06 on the channel's crystal in our DFT code (8 atoms): 40 s on 16 vCPUs (AMD EPYC).", "melt and quench of the insulator on the channel with PET-MAD, 10 runs (229 atoms): 654 to 1,283 s each on 16 vCPUs (AMD EPYC, Intel Xeon).", "r²SCAN relaxation of the stack in our DFT code, 10 runs (229 atoms): 220 to 817 s each on 16 vCPUs (AMD EPYC, Intel Xeon).", "melt, quench and vibrations of the glass with PET-MAD, on its energy's gradient, 6 runs (100 atoms): 3,199 to 3,468 s each on 4 vCPUs (AMD EPYC).", "r²SCAN relaxation of the glass in our DFT code, 6 runs (100 atoms): 87 to 298 s each on 16 vCPUs (AMD EPYC).", "levels of the glass in our DFT code, once with HSE06 and twice with dielectric-dependent PBE0, 6 runs (100 atoms): 228 to 410 s each on 16 vCPUs (AMD EPYC, Intel Xeon)."]}